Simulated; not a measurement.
{"formula": "CuGaTeSe", "space_group": "Cc", "property": "orbital make-up of the electronic states", "method": {"name": "r²SCAN+rVV10, with Löwdin's projections of the states", "program": "our DFT code", "known_error": "In our tests on 61 crystals, our DFT code and VASP agreed within 0.05 eV on a centre and 1 point on a share nine times in ten, but another choice of orbitals often changes a share by 10 to 60% of itself, and typically moves a centre by 0.1 eV, or by 0.3 for an early metal's d and 0.7 for a metal's p."}, "notes": ["Our DFT code projects the states on free atoms' orbitals, made orthogonal by Löwdin's method, and our own script averages over energy, so counts and shares are approximate.", "A shell's centre is the mean energy of the middle 80% of its filled states, over all its element's atoms, and its marks are the means around their 10% and 90% points. Its count includes its share of the bonds, so a formally empty shell has one too.", "Energies are from the valence-band top, and states are counted down to −12 eV, or −17 for Ga 4s, Ga 4p, Te 5s, Te 5p and Se 4p. A shell may have gaps between its marks, so its centre is a mean and needn't be a level. Weight in a distant band can pull a mark far out, and the centre too.", "The shares of the highest filled and the lowest empty state are means over any states that are degenerate with them. Those within 0.3 eV can differ, since a flatter band nearby can outweigh that state.", "The rest of the states lies in shells that aren't named, such as most elements' outer s, or in no orbital, as between the atoms. Most metals' empty p shells aren't projected on, so their neighbours' counts and shares take in part of that weight.", "These states are calculated without spin–orbit coupling, which would split Se 4p and Te 5p.", "The remaining notes are on the crystal's structure and ground state.", "r²SCAN+rVV10 puts Cu's and Ag's filled d levels too high, so such a compound's gap is typically 0.6 to 1.1 eV too narrow, and can close."], "caution": "Some of these results are doubtful; see the notes after them.", "structure": {"cell": {"a": 8.189, "b": 8.187, "c": 7.026, "beta": 125.01}, "sites": [["Cu", "4a", 0, 0.138, 0], ["Ga", "4a", 0.0242, 0.3854, 0.4995], ["Te", "4a", 0.1337, 0.1195, 0.7503], ["Se", "4a", 0.1417, 0.3725, 0.2492]], "relaxed_in": "r²SCAN+rVV10", "starting_structure": "a calculated one from the Open Quantum Materials Database"}, "values": {"filled_shells": {"Cu 3d": {"electrons_per_atom": 9.8, "centre_eV": -2.2, "lower_mark_eV": -3.7, "upper_mark_eV": -1.1}, "Ga 4s": {"electrons_per_atom": 1.1, "centre_eV": -7.63, "lower_mark_eV": -13.4, "upper_mark_eV": -3.7}, "Ga 4p": {"electrons_per_atom": 1.8, "centre_eV": null, "lower_mark_eV": null, "upper_mark_eV": -1.8}, "Te 5s": {"electrons_per_atom": 1.7, "centre_eV": -11.84, "lower_mark_eV": -12.4, "upper_mark_eV": -7.5}, "Te 5p": {"electrons_per_atom": 4.4, "centre_eV": -3.35, "lower_mark_eV": -6.2, "upper_mark_eV": -0.9}, "Se 4p": {"electrons_per_atom": 4.6, "centre_eV": -4.03, "lower_mark_eV": -6.6, "upper_mark_eV": -1.2}}, "shares_within_0.3_eV_of_the_valence_band_top_percent": {"Cu 3d": 36, "Te 5p": 33, "Se 4p": 26, "Ga 4p": 2, "the rest": 3}, "shares_within_0.3_eV_of_the_conduction_band_bottom_percent": {"Ga 4s": 30, "Te 5p": 14, "Se 4p": 10, "Te 5s": 10, "Cu 3d": 3, "Ga 4p": 1, "the rest": 31}, "shares_of_the_highest_filled_state_percent": {"Cu 3d": 35, "Te 5p": 31, "Se 4p": 30, "Ga 4p": 1, "the rest": 2}, "shares_of_the_lowest_empty_state_percent": {"Ga 4s": 33, "Te 5s": 12, "Te 5p": 10, "Se 4p": 6, "Ga 4p": 1, "Cu 3d": 1, "the rest": 37}}, "ground_state": {"method": "r²SCAN+rVV10", "program": "our DFT code", "energy_above_hull_meV_per_atom": 14, "magnetic_order": "none"}, "notes_on_the_results": {"notes": ["Part of Ga 4p lies far down, among the s bands, which pull its lower mark down to −13.4 eV, and can pull its centre too, which comes out at −5.79 eV, so neither is given as a value.", "At the conduction-band bottom the band is so light that few k-points lie near it, so the shares within 0.3 eV of it may be off by 10 points."]}, "run_times": {"this_property": ["Our DFT code, r²SCAN+rVV10 single point with density of states (8 atoms, 180 k-points, 1,210-point k-mesh for the density of states): 47 s on 16 vCPUs (AMD EPYC)."]}}